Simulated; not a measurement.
{"formula": "FePt3", "space_group": "I4/mmm", "property": "plasma frequency and Fermi velocity", "method": {"name": "r²SCAN", "program": "The DFT code and BoltzTraP2 26.3.1", "known_error": "In our tests on 28 metals, its plasma frequencies missed the measured ones by 13% in the median and were mostly too high, most of all in the magnets Fe and FeSn, at 1.7 and 2.6 times the measured."}, "notes": ["BoltzTraP2 interpolated the bands from 725 irreducible k-points. The sums over the Fermi surface are at 300 K, without spin–orbit coupling. The plasma frequency is Drude's, unscreened. All electrons are taken to have one mean free path λ, which isn't calculated. Correlations that make electrons heavier are left out.", "These are the figures of the magnetic order that is given, and can change much with that order.", "The remaining notes are on the crystal's structure and ground state.", "r²SCAN puts the magnetic metals Cr, Fe and Co too low in energy beside many of their compounds, so one that has been made can seem unstable, most of all where that element is among its competing phases.", "r²SCAN can give a metal moments that are too large, or that the real one lacks, and can choose the wrong order."], "structure": {"cell": {"a": 3.895, "c": 7.754}, "sites": [["Fe", "2a", 0, 0, 0], ["Pt", "2b", 0, 0, 0.5], ["Pt", "4d", 0, 0.5, 0.25]], "relaxed_in": "r²SCAN", "starting_structure": "a calculated one from the Alexandria database"}, "values": {"plasma_frequency_eV": 4.73, "rms_fermi_velocity_1e5_m_per_s": 4.04, "resistivity_times_mean_free_path_1e-16_ohm_m2": 10.4, "lowest_plasma_frequency_eV": 4.45, "highest_plasma_frequency_eV": 5.26, "resistivity_times_mean_free_path_along_best_axis_1e-16_ohm_m2": 8.38, "resistivity_times_mean_free_path_along_worst_axis_1e-16_ohm_m2": 11.9, "spin_polarisation_of_current_percent": 24}, "ground_state": {"method": "r²SCAN", "program": "dft", "energy_above_hull_meV_per_atom": 47, "magnetic_order": "ferromagnetic"}, "notes_on_the_results": {"notes": ["The plasma frequency is 4.45 eV in the ab plane and 5.26 along c, with a root mean square of 4.73.", "The resistivity times λ is 11.9 × 10⁻¹⁶ Ω m² in the ab plane and 8.38 along c, with a harmonic mean of 10.4.", "The mean plasma frequency is 3.73 eV for the majority spin and 2.91 eV for the minority spin, which add in squares. In these sums the two spins have 0.29 and 0.48 states per eV and atom, with root-mean-square velocities of 5.18 and 3.15 × 10⁵ m/s. With one relaxation time, the current's spin polarisation is 24%, in favour of the majority spin.", "The remaining notes are on the crystal's structure and ground state.", "The crystal lies 47 meV per atom above another structure of this formula, a measured one (COD 9013737) in space group Pm-3m."]}, "run_times": {"this_property": ["r²SCAN single point with band energies (4 atoms, 3,456 k-points, bands at 114 k-points, spin-polarised): 29 s on 4 vCPUs (AMD EPYC).", "r²SCAN single point with band energies, 4 runs (4 atoms, 3,456 k-points, spin-polarised): from 12 s (bands at 320 k-points) to 24 s (bands at 725 k-points) on 16 vCPUs (AMD EPYC), summing to 65 s.", "BoltzTraP2, band interpolation and Boltzmann transport, 3 runs (4 atoms, 10 bands): from 18 s (114 irreducible k-points) to 29 s (725 irreducible k-points) on 4 vCPUs (AMD EPYC), summing to 65 s.", "Together these used 24 vCPU-minutes."]}}